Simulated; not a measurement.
{"formula": "TaS3", "space_group": "P2_1/m", "property": "one free layer's structure and bands, and the energy to peel it off the crystal", "method": {"name": "r²SCAN+rVV10, with HSE06 for the gap that is marked so", "program": "dft", "known_error": "In our tests its exfoliation energies lay within the wide scatter of measurements for three crystals and 35% under the one measurement for a fourth, the gaps of 11 monolayers were on average a fifth narrower than tunnelling spectra give on a substrate (which itself narrows them), and the ionisation energies of three dichalcogenides were within 0.15 eV of the usual values on a substrate, so that with the narrow gaps their affinities came out 0.4 to 0.6 eV too large, while wide-gap BN's ionisation energy was 1.5 eV too small. Those tests were all without HSE06."}, "notes": ["X lies along the layer's a, and Y along its b.", "The layer's other figures leave out spin–orbit coupling.", "The shortest contact between the crystal's layers is S–S.", "The layer was relaxed with about 14 Å of vacuum between its images, keeping its symmetry, and wasn't tested for distortions or unstable vibrations. Its cell is converged to about 0.3% by its stress, with any steps made between relaxations in fixed cells.", "The space group and the ground state are the bulk crystal's, as are the sizes of the errors in the later notes, though their warnings about the method hold for the layer too.", "The remaining notes are on the crystal's structure and ground state.", "A crystal with this formula and space group has been made, but this one began from another, predicted structure, and needn't have the same arrangement of atoms."], "caution": "Some of these results are doubtful; see the notes after them.", "structure": {"free_layer": {"layer_group_in_its_standard_setting": "p2_1/m11", "cell": {"a": 3.389, "b": 11.375, "gamma": 90.0}, "columns": ["element", "x", "y", "height_Å"], "atoms": [["Ta", 0.75, 0.9347, -1.755], ["Ta", 0.75, 0.3366, -0.451], ["Ta", 0.25, 0.6634, 0.451], ["Ta", 0.25, 0.0653, 1.755], ["S", 0.25, 0.8563, -3.277], ["S", 0.25, 0.0724, -2.796], ["S", 0.25, 0.2626, -2.134], ["S", 0.75, 0.7077, -1.349], ["S", 0.25, 0.4836, -1.222], ["S", 0.75, 0.1089, -0.082], ["S", 0.25, 0.8911, 0.082], ["S", 0.75, 0.5164, 1.222], ["S", 0.25, 0.2923, 1.349], ["S", 0.75, 0.7375, 2.134], ["S", 0.75, 0.9276, 2.796], ["S", 0.75, 0.1437, 3.277]], "relaxed_in": "r²SCAN+rVV10"}, "bulk_crystal": {"cell": {"a": 9.404, "b": 3.386, "c": 9.869, "beta": 107.43}, "sites": [["Ta", "2e", 0.0529, 0.25, 0.3294], ["Ta", "2e", 0.37, 0.25, 0.8078], ["S", "2e", 0.1157, 0.25, 0.6028], ["S", "2e", 0.4307, 0.25, 0.0896], ["S", "2e", 0.5901, 0.25, 0.3679], ["S", "2e", 0.7387, 0.25, 0.6007], ["S", "2e", 0.7983, 0.25, 0.1297], ["S", "2e", 0.9188, 0.25, 0.8396]], "relaxed_in": "r²SCAN+rVV10", "starting_structure": "a guess, made by putting other elements into another crystal's structure, and relaxing or resizing it with learned potentials"}}, "values": {"exfoliation_energy_meV_per_Å2": 23.6, "exfoliation_energy_meV_per_atom": 57, "layer_band_gap_eV": 0.39, "layer_gap_is_direct": false, "layer_least_direct_gap_eV": 0.5, "layer_valence_top_at": "Γ", "layer_conduction_bottom_at": "Y", "layer_band_gap_hse06_eV": 0.77, "layer_band_gap_with_spin_orbit_eV": 0.4, "layer_ionisation_energy_eV": 6.05, "layer_electron_affinity_eV": 5.66, "layer_magnetic_order": "none", "layer_thickness_between_outermost_nuclei_Å": 6.55, "layer_strain_when_freed_percent": {"least": -0.3, "greatest": 0.1}, "layer_spacing_in_the_crystal_Å": 7.76, "shortest_contact_between_layers_Å": 3.38}, "ground_state": {"method": "r²SCAN+rVV10", "program": "dft", "energy_above_hull_meV_per_atom": 8, "magnetic_order": "none"}, "notes_on_the_results": {"notes": ["Where the edges lie is less sure than the gap, since other valleys may come close.", "In HSE06, by the DFT code, at the same positions and without spin–orbit coupling, the layer's gap is 0.77 eV, indirect by 0.13 eV. The crystal's gap in HSE06 is 0.48 eV.", "In the DFT code's r²SCAN+rVV10, the layer's gap is 0.40 eV with spin–orbit coupling and 0.39 eV without.", "The remaining notes are on the crystal's structure and ground state.", "The crystal lies 8 meV per atom above another structure of this formula, a measured one (COD 4514335) in space group P2_1/m too but with its atoms arranged differently.", "In r²SCAN+rVV10, a gap as narrow as this crystal's is often half the real one, or less."]}, "run_times": {"this_property": ["r²SCAN+rVV10 single point, 8 runs (16 atoms): from 4 s (135 k-points) to 12 s (27 k-points, cell with vacuum) on 16 vCPUs, summing to 58 s.", "r²SCAN+rVV10 single point (16 atoms, 16 k-points, cell with vacuum): 14 s on 4 vCPUs (AMD EPYC).", "r²SCAN+rVV10 relaxation in a fixed cell, 4 runs (16 atoms, 27 k-points, cell with vacuum): from 8 s (5 steps) to 20 s (7 steps) on 16 vCPUs, summing to 50 s.", "r²SCAN+rVV10 single point with band energies, 4 runs (16 atoms, 27 k-points, cell with vacuum): from 9 s to 24 s (both of those: bands at 63 k-points) on 16 vCPUs, summing to 69 s.", "HSE06 single point with band energies (16 atoms, 21 k-points, bands at 3 k-points, cell with vacuum): 25 s on 32 vCPUs (AMD EPYC).", "HSE06 single point with band energies, 3 runs (16 atoms, 48 k-points): from 22 s (bands at 4 k-points) to 34 s (bands at 14 k-points) on 16 vCPUs (AMD EPYC), summing to 87 s.", "HSE06 single point (16 atoms, 21 k-points, cell with vacuum): 77 s on 32 vCPUs (AMD EPYC).", "HSE06 single point (16 atoms, 48 k-points): 48 s on 16 vCPUs (AMD EPYC).", "r²SCAN+rVV10+SOC single point with band energies (16 atoms, 16 k-points, bands at 14 k-points, cell with vacuum): 16 s on 16 vCPUs (AMD EPYC).", "Together these used 2.4 vCPU-hours."]}}